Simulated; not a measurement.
{"formula": "KMgP3O9", "space_group": "P-6c2", "property": "point defect", "of": {"defect": "interstitial Mg"}, "method": {"name": "HSE06 supercell at one k-point, with the atoms held where r²SCAN left them after a search in PBEsol, and corrected for its size", "program": "VASP 6.6.1, with our DFT code for the band gap and the permittivities, and pydefect 0.10.1 for the correction"}, "notes": ["Charges from +2 to 0 were calculated, in a supercell of 84 atoms whose images lie 9.8 Å apart. There, at one mean-value k-point, away from Γ, VASP relaxed seven defect structures with PBEsol, and then, with r²SCAN, the best at each charge that the defect held. A relaxation stops, often at its first step in the second functional, once it is predicted to gain under 4 meV more in the first or 8 meV in the second, and that gain is counted. One that runs out of steps may have up to 50 meV left. The size correction (after Kumagai and Oba) uses a static permittivity of 4.9 to 5.3 by axis.", "Only its likeliest places were calculated, so a lower one may have been missed. Only the nearest neighbours are listed, so longer bonds may be left out.", "The remaining notes are on the crystal's structure and ground state.", "A real form can lie above another if it is made at high pressure or temperature. DFT can also misrank two forms, as r²SCAN puts rutile above anatase, and hcp Co above bcc.", "The gap in r²SCAN is typically 20 to 30% too narrow, by our tests."], "caution": "Some of these results are doubtful; see the notes after them.", "structure": {"cell": {"a": 6.623, "c": 9.822}, "sites": [["K", "2a", 0, 0, 0], ["Mg", "2c", "1/3", "2/3", 0], ["P", "6k", 0.4416, 0.049, 0.25], ["O", "6k", 0.4275, 0.2839, 0.25], ["O", "12l", 0.0741, 0.4115, 0.12]], "relaxed_in": "r²SCAN", "starting_structure": "a measured one from the Crystallography Open Database"}, "values": {"host_band_gap_eV": 7.01, "stable_charges": [2, 1, 0], "further_charges_may_be_stable": true, "transition_levels": [{"charges": "+2/+1", "above_valence_band_eV": 5.32, "below_conduction_band_eV": 1.69}, {"charges": "+1/0", "above_valence_band_eV": null, "below_conduction_band_eV": null}]}, "ground_state": {"method": "r²SCAN", "program": "our DFT code", "energy_above_hull_meV_per_atom": 6, "magnetic_order": "none"}, "notes_on_the_results": {"notes": ["VASP then ran HSE06 on two of the defect's structures and on the perfect cell, with the atoms held. Those are the states that were stable in r²SCAN or might become so, and the hybrid hasn't tested any other charge. The valence-band top is the perfect cell's highest level, moved by r²SCAN's step from its k-point to the true top, and the gap of 7.0 eV is HSE06's by our DFT code.", "As the Fermi level rises through the gap, the defect's charge goes from +2 to +1, then 0. (+2/+1) lies 5.32 eV above the valence-band top and 1.69 eV below the conduction-band bottom. (+1/0) isn't settled: at a charge of 0, a further electron may well be held like the one before it, but this method can't show by how much. It isn't known whether the defect can turn negative.", "Counting from the valence-band top, the study from r²SCAN's energies, in the same gap, has (+2/+1) at 3.99 eV; (+1/0) not settled. That study's energy at a charge of +1 isn't plain r²SCAN's, whose self-interaction tends to spread a carrier. The trapped electron's energy is taken from its orbital, as calculated in the same structure without that carrier. Not all of that study's levels are settled.", "At a charge of +2, it has 6 O at 2.16 Å. At a charge of +1, with one unpaired electron and 83% of the atoms' spin on one P and two O, it has 6 O at 2.14 to 2.24 Å, and one O atom has moved 1.1 Å away from it.", "With self-interaction taken out, the study in r²SCAN traps an electron 3.03 eV from the conduction-band bottom, at a charge of +1. Methods can differ by half an eV or more on such a carrier, even on one structure.", "HSE06 often makes so wide a gap too narrow, by a few tenths of an eV or, in the widest, by over 2 eV, so levels may lie further from one edge or both than is given, and one just inside the true gap may be missed.", "The remaining notes are on the crystal's structure and ground state.", "The crystal lies 6 meV per atom above another structure of this formula, one from our own calculations in space group R3."], "on_the_method": {"known_error": "This sort of defect wasn't checked systematically, but donors' levels deeper than 0.1 eV were 0.3 eV from measured ones on average, and anion vacancies' 0.5 eV."}}, "run_times": {"this_property": ["Our DFT code, r²SCAN single point (28 atoms, 48 k-points): 18 s on 4 vCPUs (AMD EPYC).", "Our DFT code, HSE06 single point with band energies (28 atoms, 18 k-points, bands at 1 k-point): 48 s on 16 vCPUs (AMD EPYC).", "Our DFT code, r²SCAN single point with band energies (28 atoms, 75 k-points, bands at 4 k-points): 18 s on 4 vCPUs (AMD EPYC).", "Our DFT code, r²SCAN DFPT Γ-point phonons, permittivity and Born charges with their ground state (28 atoms, 48 k-points, further k-points of its own for the field's response): 70 s on 16 vCPUs (AMD EPYC).", "pydefect, finite-size charge corrections, 15 runs: 2 to 5 s each on 4 vCPUs, summing to 38 s.", "Its runs, timed or not, include those on the perfect crystal, and the semilocal search for the defect's structures."]}}